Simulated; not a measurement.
{"formula": "PrTbYb2S6", "space_group": "P2_1/m", "property": "a calculation that gave no result", "of": {"calculation": "small strains"}, "method": {"name": "small strains, for the crystal as relaxed in r²SCAN+rVV10", "program": "Our DFT code for the ground state"}, "notes": ["The remaining notes are on the crystal's structure and ground state.", "One compound that might be among its lowest competing phases, Tb₄Yb₁₁S₂₂ (structure by analogy, space group C2/m, with 37 atoms in its primitive cell), went uncalculated, so the energy above the hull may be too low.", "Pr and Tb are calculated as trivalent, with their 4f electrons held in the core, so those moments and levels are left out. Their PAW files are pslibrary's, regenerated with an added f projector that was set by agreement with VASP.", "r²SCAN binds trivalent Yb too weakly, by about 0.6 eV for each Yb atom beyond its usual error, and divalent YbCl₂ by 0.4, in our tests against measurement. It also puts Yb's filled 4f levels too high, which narrows the gap of a compound of divalent Yb or closes it.", "r²SCAN+rVV10 can give a metal moments that are too large, or that the real one lacks, and can choose the wrong order."], "caution": "The crystal's structure or ground state is in some doubt; see the notes after the results.", "structure": {"cell": {"a": 10.901, "b": 3.971, "c": 11.274, "beta": 108.56}, "sites": [["Pr", "2e", 0.0537, 0.25, 0.1983], ["Tb", "2e", 0.681, 0.25, 0.0042], ["Yb", "2e", 0.161, 0.25, 0.584], ["Yb", "2e", 0.4451, 0.25, 0.3358], ["S", "2e", 0.1175, 0.25, 0.9613], ["S", "2e", 0.393, 0.25, 0.555], ["S", "2e", 0.4792, 0.25, 0.114], ["S", "2e", 0.7312, 0.25, 0.77], ["S", "2e", 0.8056, 0.25, 0.256], ["S", "2e", 0.9179, 0.25, 0.5941]], "relaxed_in": "r²SCAN+rVV10", "starting_structure": "a calculated one from the Materials Project"}, "ground_state": {"method": "r²SCAN+rVV10", "program": "our DFT code", "energy_above_hull_meV_per_atom": 27, "magnetic_order_without_the_4f_moments_of_Pr_and_Tb": "antiferromagnetic"}, "notes_on_the_results": {"notes": ["A strained cell's electrons did not reach self-consistency.", "The remaining notes are on the crystal's structure and ground state.", "The crystal's relaxation moved far from the starting structure.", "With an open 4f shell on Yb, the crystal may really have a gap: in our tests r²SCAN left none in NaYbS₂, to which HSE06 gave 2.2 eV."]}, "run_times": {"this_calculation": ["Our DFT code, r²SCAN+rVV10 relaxation in a fixed cell for the elastic constants, 7 runs (40 atoms, 120 k-points, spin-polarised): from 42 min to 2.0 h (both of those: 6 steps) on 16 vCPUs (AMD EPYC), summing to 9.3 h.", "Our DFT code, r²SCAN+rVV10 relaxation in a fixed cell for the elastic constants, with its SCF unconverged, 22 runs (40 atoms, 120 k-points, spin-polarised): 21 to 68 min each on 16 vCPUs (AMD EPYC), summing to 15 h.", "Together these used 393 vCPU-hours."]}}